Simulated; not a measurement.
{"formula": "Mo4InAlC2", "space_group": "P-6m2", "property": "Bader charges", "method": {"name": "r²SCAN, with Bader's analysis of the density", "program": "our DFT code", "known_error": "In our tests on over 100 crystals, our DFT code's and VASP's mean charges of an element differed by 0.01 e in the median, and by about 0.3 e at most, in perchlorates, where our DFT code's match a calculation with all the electrons."}, "notes": ["Sites are numbered by element in the order of the structure's list, and are given only where an element's atoms differ by 0.05 e or more.", "A Bader charge is not an oxidation state: in a salt it's usually smaller, and in an alloy it also counts how the atoms share the space.", "Our own script averages the atoms' charges, and gives any maximum of the density on a bond between two like atoms of a non-metal or metalloid to those atoms.", "Electrons between the atoms, as in an electride, count as an atom's unless the density has a maximum there."], "structure": {"cell": {"a": 3.058, "c": 13.705}, "sites": [["Mo", "2g", 0, 0, 0.3446], ["Mo", "2h", "1/3", "2/3", 0.1741], ["In", "1a", 0, 0, 0], ["Al", "1d", "1/3", "2/3", 0.5], ["C", "2i", "2/3", "1/3", 0.2584]], "relaxed_in": "r²SCAN", "starting_structure": "a calculated one from the Open Quantum Materials Database"}, "values": {"mean_charges_e": {"Mo": 0.58, "In": -0.1, "Al": 0.68, "C": -1.45}, "charges_of_unlike_sites_e": {"Mo1": 0.38, "Mo2": 0.78}, "mean_basin_volumes_Å3": {"Mo": 15.2, "In": 19.4, "Al": 12.4, "C": 9.2}}, "ground_state": {"method": "r²SCAN", "program": "our DFT code", "energy_above_hull_meV_per_atom": 96, "magnetic_order": "none"}, "run_times": {"this_property": ["Our DFT code, r²SCAN single point with Bader charges (8 atoms, 1,024 k-points): 50 s on 4 vCPUs (Intel Xeon)."]}}